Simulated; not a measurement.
{"formula": "La3Al3Sn2", "space_group": "Cmcm", "property": "electric field gradients and quadrupole couplings", "method": {"name": "r²SCAN", "program": "dft", "known_error": "In our tests on 74 crystals, 83 quadrupole couplings of various elements lay typically 10% from the measured ones, and within 25% four times in five, though small ones can be far off."}, "notes": ["The gradients are for atoms at rest. Vzz is the tensor's principal value of largest size. A coupling is the size of eQVzz/h, for the isotope's tabulated quadrupole moment Q (Stone, IAEA, INDC(NDS)-0833, 2021). A site's number counts its element's sites in the structure's order.", "Spin–orbit coupling is left out, which can move the gradients at and beside Sn. In our tests it moved some heavy elements' by next to nothing, and Bi's in Bi₂Se₃ by over half."], "caution": "Some of these results are doubtful; see the notes after them.", "structure": {"cell": {"a": 4.472, "b": 12.022, "c": 16.745}, "sites": [["La", "4c", 0, 0.0704, 0.25], ["La", "8f", 0, 0.3622, 0.0931], ["Al", "4c", 0, 0.8028, 0.25], ["Al", "8f", 0, 0.0611, 0.0597], ["Sn", "8f", 0, 0.3429, 0.616]], "relaxed_in": "r²SCAN", "starting_structure": "a guess, made by putting other elements into a known structure and scaling its cell"}, "values": {"sites": {"La1": {"Vzz_1e21_V_per_m2": -6.09, "asymmetry": 0.19, "isotope": "139La", "quadrupole_coupling_size_MHz": 30.3, "highest_NQR_line_MHz": 6.47}, "La2": {"Vzz_1e21_V_per_m2": -4.32, "asymmetry": 0.97, "isotope": "139La", "quadrupole_coupling_size_MHz": 21.5, "highest_NQR_line_MHz": 4.14}, "Al1": {"Vzz_1e21_V_per_m2": 0.96, "asymmetry": 0.32, "Vzz_axis": "along c", "isotope": "27Al", "quadrupole_coupling_size_MHz": 3.41, "highest_NQR_line_MHz": 1.0}, "Al2": {"Vzz_1e21_V_per_m2": -1.32, "asymmetry": 0.57, "Vzz_axis": "at 26° to its shortest bond (to Al)", "isotope": "27Al", "quadrupole_coupling_size_MHz": 4.67, "highest_NQR_line_MHz": 1.33}, "Sn": {"Vzz_1e21_V_per_m2": -9.73, "asymmetry": 0.6}}}, "ground_state": {"method": "r²SCAN", "program": "dft", "energy_above_hull_meV_per_atom": 78, "magnetic_order": "none"}, "notes_on_the_results": {"notes": ["By Löwdin's projections, Al1's p orbital along the axis of Vzz holds 0.64 electrons, and the two across it 0.78 each on average; Al2's p orbital along the axis of Vzz holds 0.80 electrons, and the two across it 0.75 each on average. These counts move charge from anions to cations, so they compare only between sites with like neighbours, and to about 0.03 electron. In our tests an imbalance of under 0.2 electron followed the gradient poorly.", "At La1, La2 and Sn, a coarser mesh of k-points may change the gradient by up to a quarter, or by 0.04 × 10²¹ V/m² where it is small.", "Where the asymmetry is near 1, Vzz's sign and axis say little."]}, "run_times": {"this_property": ["r²SCAN single point with electric field gradients, 2 runs (16 atoms): 22 s (480 k-points) and 31 s (192 k-points) on 16 vCPUs (AMD EPYC).", "r²SCAN single point (16 atoms, 192 k-points): 26 s on 16 vCPUs (AMD EPYC).", "Together these used 21 vCPU-minutes."]}}